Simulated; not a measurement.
{"formula": "RaSrCo2O6", "space_group": "Amm2", "property": "band gap", "method": {"name": "HSE06, without phonons or spin–orbit coupling, but for the values that name the coupling", "program": "dft", "known_error": "In our tests on 44 magnetic insulators of 3d metals, HSE06 missed the measured gap, mostly an edge of absorption, by 0.7 eV on average, and was usually too wide."}, "notes": ["Whether the gap is direct is judged in the zone of the magnetic cell, which is twice as large as the crystal's primitive cell and folds its bands.", "Excitations within a partly filled d shell can absorb light far below this gap.", "That is with the moments along c, and is only an estimate, since a magnet's band edges may be other states in the two methods.", "The remaining notes are on the crystal's structure and ground state.", "One compound that might be among its lowest competing phases, Ra₈Co₇O₂₁ (structure by analogy, space group Fdd2, with 72 atoms in its primitive cell), went uncalculated, so the energy above the hull may be too low.", "Nearly all the compounds of Ra from which the hull is built are copies of like elements' compounds, so a missing competing phase is likelier than usual.", "r²SCAN+U can choose the wrong magnetic order, or give one to a crystal that really has none.", "With a U, an order of the d orbitals can distort a crystal far more than it really does."], "caution": "The crystal's structure or ground state is in some doubt; see the notes after the results.", "structure": {"cell": {"a": 4.752, "b": 5.643, "c": 9.755}, "sites": [["Ra", "2a", 0, 0, 0], ["Sr", "2b", 0.5, 0, 0.3338], ["Co", "4c", 0.2494, 0, 0.6657], ["O", "2a", 0, 0, 0.5147], ["O", "2b", 0.5, 0, 0.8149], ["O", "4d", 0, 0.2217, 0.7406], ["O", "4e", 0.5, 0.2209, 0.5919]], "relaxed_in": "r²SCAN+U (U = 2.3 eV on Co)", "starting_structure": "a guess, made by putting other elements into another crystal's structure, with its cell estimated from like compounds, by learned potentials and a fit to DFT's volumes"}, "values": {"band_gap_eV": 2.64, "gap_type": "indirect", "least_direct_gap_eV": 2.69, "band_gap_with_spin_orbit_eV": 2.57, "sizes_of_the_largest_moments_within_atomic_spheres_μB": {"Co": 0.98}}, "ground_state": {"method": "r²SCAN+U", "program": "dft", "energy_above_hull_meV_per_atom": 38, "band_gap_eV": 1.33, "band_gap_with_spin_orbit_eV": 1.26, "magnetic_order": "antiferromagnetic", "kind_of_order_is_decided_in_this_method": false}, "notes_on_the_results": {"notes": ["The gap with spin–orbit coupling is HSE06's, less the 0.07 eV that the coupling takes from the gap in r²SCAN+U on this structure.", "The remaining notes are on the crystal's structure and ground state.", "The crystal's structure is within 0.1 Å of space group P-6m2.", "The crystal's relaxation began in space group P-6m2 with 10 atoms in the primitive cell, and didn't keep that symmetry.", "The magnetic order is undecided, since the lowest states are too close to rank with confidence.", "The gap depends on the order: in r²SCAN+U and on the same k-points, another state, with a net moment of 2.0 μB per formula unit, has a gap that is 0.10 eV narrower."]}, "run_times": {"this_property": ["HSE06 single point with band energies (20 atoms, 32 k-points, bands at 4 k-points, spin-polarised): 99 s on 32 vCPUs (Intel Xeon)."]}}